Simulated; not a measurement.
{"formula": "Sr2Zn3Al", "space_group": "Cm", "property": "plasma frequency and Fermi velocity", "method": {"name": "r²SCAN", "program": "The DFT code and BoltzTraP2 26.3.1", "known_error": "In our tests on 28 metals, its plasma frequencies missed the measured ones by 13% in the median and were mostly too high, most of all in the magnets Fe and FeSn, at 1.7 and 2.6 times the measured."}, "notes": ["BoltzTraP2 interpolated the bands from 384 irreducible k-points. The sums over the Fermi surface are at 300 K, without spin–orbit coupling. The plasma frequency is Drude's, unscreened. All electrons are taken to have one mean free path λ, which isn't calculated. Correlations that make electrons heavier are left out."], "values": {"plasma_frequency_eV": 3.54, "rms_fermi_velocity_1e5_m_per_s": 5.08, "resistivity_times_mean_free_path_1e-16_ohm_m2": 22.4, "lowest_plasma_frequency_eV": 2.82, "highest_plasma_frequency_eV": 4.04, "resistivity_times_mean_free_path_along_best_axis_1e-16_ohm_m2": 17.7, "resistivity_times_mean_free_path_along_worst_axis_1e-16_ohm_m2": 29.6}, "structure": {"cell": {"a": 10.983, "b": 4.66, "c": 7.794, "beta": 133.59}, "sites": [["Sr", "2a", 0, 0, 0], ["Sr", "2a", 0.0957, 0, 0.6065], ["Zn", "2a", 0.3772, 0, 0.5784], ["Zn", "2a", 0.3882, 0, 0.1979], ["Zn", "2a", 0.7181, 0, 0.0448], ["Al", "2a", 0.7117, 0, 0.4021]], "relaxed_in": "r²SCAN", "starting_structure": "a calculated one from the Alexandria database"}, "ground_state": {"method": "r²SCAN", "program": "dft", "energy_above_hull_meV_per_atom": 8, "magnetic_order": "none"}, "notes_on_the_results": {"notes": ["The plasma frequency is 4.04 eV along b, 3.66 normal to the bc plane and 2.82 along c, with a root mean square of 3.54. On their own k-mesh, these sums have 0.45 states per eV and atom at the Fermi level.", "The resistivity times λ is 17.7 × 10⁻¹⁶ Ω m² along b, 23.0 at 9° from the normal to the bc plane and 29.6 at 9° from c, with a harmonic mean of 22.4."]}, "run_times": {"this_property": ["r²SCAN single point with band energies (6 atoms, 320 k-points, bands at 143 k-points): 27 s on 4 vCPUs (AMD EPYC).", "r²SCAN single point with band energies, 2 runs (6 atoms, 320 k-points): 16 s (bands at 320 k-points) and 18 s (bands at 384 k-points) on 16 vCPUs (AMD EPYC).", "BoltzTraP2, band interpolation and Boltzmann transport, 2 runs (6 atoms, 4 bands): 6 s (384 irreducible k-points) and 8 s (143 irreducible k-points) on 4 vCPUs (AMD EPYC).", "Together these used 12 vCPU-minutes."]}}